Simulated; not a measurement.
{"formula": "Sr2PdRhN2", "space_group": "Pmmm", "property": "relaxed structure and formation energy", "method": {"name": "r²SCAN", "program": "dft", "known_error": "On compounds other than oxides and halides in our tests, it missed measured formation enthalpies by 0.06 eV per atom and volumes by 1.6% on average. Its competing phases and elements may have used any of our builds. Put on one zero, their energies agreed within 0.13 meV per atom in nine of ten, but about one magnetic run in fifty ended in another state."}, "notes": ["A learned potential took the relaxation's first steps, and DFT finished it. No distortion of lower symmetry was looked for, except any that an order of spins or orbitals brings, so the crystal may be unstable against one.", "The hull is built from a list of measured and predicted phases of these elements, in the same method. Most of those were relaxed by a learned potential and then loosely by DFT, which in a few left the potential's cell as it was.", "In our tests the cohesive energies of 22 transition metals missed by 0.4 eV per atom on average, and a compound carries its elements' errors in proportion.", "The states at the Fermi level are averaged over about 0.1 eV.", "A label such as N1 counts that element's sites, in the structure's order.", "The formation energy is relative to fcc Sr (ferromagnetic in r²SCAN, unlike the real metal; the moments lower that metal by about 8 meV per Sr atom), fcc Pd (ferromagnetic in r²SCAN, unlike the real metal; the moments lower that metal by about 10 meV per Pd atom), fcc Rh and N₂ molecules.", "Our list of phases has no other structure of this formula, so none was compared."], "structure": {"cell": {"a": 3.759, "b": 3.873, "c": 7.657}, "sites": [["Sr", "2q", 0, 0, 0.2505], ["Pd", "1f", 0.5, 0.5, 0], ["Rh", "1h", 0.5, 0.5, 0.5], ["N", "1b", 0.5, 0, 0], ["N", "1g", 0, 0.5, 0.5]], "relaxed_in": "r²SCAN", "before_relaxation": {"source": "a calculated one from the Open Quantum Materials Database", "space_group": "Pmmm", "cell": {"a": 3.793, "b": 3.893, "c": 7.611}, "sites": [["Sr", "2q", 0, 0, 0.2513], ["Pd", "1f", 0.5, 0.5, 0], ["Rh", "1h", 0.5, 0.5, 0.5], ["N", "1b", 0.5, 0, 0], ["N", "1g", 0, 0.5, 0.5]]}}, "values": {"formation_energy_eV_per_atom": -0.627, "energy_above_hull_meV_per_atom": 30, "cohesive_energy_eV_per_atom": 4.41, "band_gap_eV": 0.0, "states_at_fermi_level_per_eV_per_atom": 0.36, "unenhanced_sommerfeld_coefficient_mJ_per_K2_per_mol_of_atoms": 0.86, "density_g_per_cm3": 6.15, "volume_Å3_per_atom": 18.57, "magnetic_order": "none", "dimensions_of_bonding": 3, "is_polar": false, "nearest_neighbours_Å": {"Rh–N": 1.88, "Pd–N": 1.94, "Sr–N": 2.68}, "neighbours": {"Sr": "4 N (2 at 2.68 and 2 at 2.72 Å), 4 Rh at 3.31 Å and 4 Pd at 3.31 Å", "Pd": "2 N at 1.94 Å (180° apart) and 8 Sr at 3.31 Å", "Rh": "2 N at 1.88 Å (180° apart) and 8 Sr at 3.31 Å", "N1": "2 Pd at 1.94 Å (180° apart) and 4 Sr at 2.68 Å [NPd₂Sr₄ octahedron]", "N2": "2 Rh at 1.88 Å (180° apart) and 4 Sr at 2.72 Å [NRh₂Sr₄ octahedron]"}, "shortest_distances_of_other_pairs_Å": {"Sr–Sr": 3.76, "Pd–Pd": 3.76, "Rh–Rh": 3.76, "Pd–Rh": 3.83}, "lowest_mixture_of_other_formulas": [{"formula": "SrRhN", "space_group": "P4_2/mmc", "share_of_atoms": 0.5, "formation_energy_eV_per_atom": -0.658, "structure_is_from": "Alexandria"}, {"formula": "SrN2", "space_group": "I4/mmm", "share_of_atoms": 0.25, "formation_energy_eV_per_atom": -0.654, "structure_is_from": "the Materials Project"}, {"formula": "SrPd2", "space_group": "Fd-3m", "share_of_atoms": 0.25, "formation_energy_eV_per_atom": -0.661, "structure_is_from": "the Materials Project"}], "energy_above_that_mixture_meV_per_atom": 30}, "notes_on_the_results": {"notes": ["Through its 4 N, Sr shares edges with 2 Sr, and corners with 8 Sr (Sr–N–Sr 89 to 180°). That count leaves out Pd and Rh.", "No lower state came from starting with parallel or opposed spins. The first, coarse run had moments, which died in the relaxation."]}, "run_times": {"relaxation_and_ground_state": ["The learned potential PET-MAD, first guess at the structure, which DFT may not use (6 atoms): 11 s on 4 vCPUs (Intel Xeon).", "r²SCAN single point, 14 runs: from 7 s (6 atoms, 72 k-points, spin-polarised) to 29 s (12 atoms, 160 k-points, spin-polarised, light settings) on 4 vCPUs (AMD EPYC), summing to 3.8 min.", "r²SCAN relaxation, 3 runs (6 atoms, 5 steps): from 13 s (320 k-points, spin-polarised) to 15 s (800 k-points) on 16 vCPUs (AMD EPYC), summing to 42 s.", "r²SCAN single point with band energies (6 atoms, 384 k-points, bands at 304 k-points): 8 s on 16 vCPUs (AMD EPYC).", "Together these used 29 vCPU-minutes."]}}